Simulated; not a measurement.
{"material": "amorphous Al₄₀Sn₄₀In₂₀ oxide", "nominal_atomic_percent": {"Al": 14.81, "In": 7.41, "O": 62.96, "Sn": 14.81}, "how_its_cells_were_made": "The learned potential PET-MAD-S 1.6 cooled 6 melts of about 99 atoms (starting temperature 3400 to 3900 K) at 75 to 87 K/ps, with its pressure corrected to DFT's, to 45% of their starting temperature, and then to 300 K in a few ps. VASP, in r²SCAN+rVV10 without spin, then relaxed each glass's atoms and volume at 0 K. Springs kept the hot anions from pairing. So fast a quench leaves more disorder than a real glass has, and the composition may really crystallise or unmix.", "cells": 6, "density": {"method": "The volume that VASP's r²SCAN+rVV10 gave after the learned potential's quench.", "known_error": "It was 4% from the measured density (root mean square) in 45 oxide glasses and dense films.", "g_per_cm3": 5.5}, "thermal_conductivity": {"method": "Calculated by the harmonic theory of Allen and Feldman, in r²SCAN+rVV10 without spin, by our plane-wave PAW DFT code. That relaxed each cell's atoms again at its volume, to 0.003 eV/Å, and found its force constants by perturbation theory, at 500 eV and Γ. They were interpolated to 4×4×4 wavevectors, with the long-ranged forces of the Born charges. A mode's diffusivity sums its couplings to the others by the heat flux, and we gave that sum's delta function a Gaussian's standard deviation of 1.3 meV, which is four spacings of the lower half of the modes. The modes have Bose–Einstein statistics, and the structure is frozen at every temperature. Anharmonicity, the long free paths of sound waves, any electrons' heat and a film's interfaces are left out.", "known_error": "It usually reads low, and it failed its check on films. For about 55 bulk oxide glasses at room temperature, it gave a median 0.8 of the measured value, and 0.65 to 1.1 for eight in ten. About a quarter of those were measured as diffusivities, which we multiplied by our own heat capacities. For 19 oxide and nitride films the median was 0.8 too, but that range was 0.5 to 1.6, and it predicted the changes between one laboratory's films no better than assuming none. In–Zn and In–Ga–Zn oxides read 0.45 to 0.75, and no oxide of Hf or Zr could be checked. Other temperatures are nearly unchecked, and the cold values can be much lower still, as Si₃N₄'s was at 100 K.", "numerical_tests": "In tests on three to fourteen oxide cells each, other k-points, a higher cutoff or HSE06 moved the value at 300 K by under 2%. Twice the atoms moved Al₂O₃'s by 2%, and SiO₂'s by −1 ± 8%. VASP's force constants, with our own sum, agreed within 3% in two cells.", "at_300_k_w_per_m_k": 0.852, "its_standard_error_over_the_cells": 0.02, "by_cell_at_300_k_w_per_m_k": {"1": 0.909, "2": 0.831, "3": 0.819, "4": 0.881, "5": 0.868, "6": 0.804}, "thermal_diffusivity_at_300_k_mm2_per_s": 0.347, "by_temperature_w_per_m_k": {"100 K": 0.409, "150 K": 0.576, "200 K": 0.699, "250 K": 0.788, "300 K": 0.852, "400 K": 0.933, "500 K": 0.978, "600 K": 1.01}}, "minimum_thermal_conductivity": {"method": "Cahill and Pohl's formula, for comparison, with the speeds of sound from Voigt's averages of VASP's r²SCAN+rVV10 elastic constants. For those a learned potential proposed how the ions follow a strain.", "known_error": "For about 75 oxides and nitrides, the value at 300 K was a median 1.0 times the measured one, and 0.7 to 1.6 for eight in ten. Such cells' Young's moduli average about a fifth under the measured ones, so the speeds are probably a tenth low.", "longitudinal_and_transverse_speeds_km_per_s": [5.91, 3.08], "at_300_k_w_per_m_k": 1.1, "at_high_temperature_w_per_m_k": 1.3}, "thermodynamics": {"method": "Our harmonic sums over the same r²SCAN+rVV10 modes of our DFT code, at constant volume.", "known_error": "They weren't checked against measurements. They leave out anharmonicity, expansion, the glass transition and the configurational entropy.", "heat_capacity_j_per_g_k": {"100 K": 0.167, "150 K": 0.262, "200 K": 0.34, "250 K": 0.401, "300 K": 0.446, "400 K": 0.507, "500 K": 0.542, "600 K": 0.564}, "vibrational_entropy_at_300_k_j_per_k_and_mole_of_atoms": 17.6, "zero_point_energy_mev_per_atom": 75.6}, "vibrations": {"method": "Our sums over the same harmonic r²SCAN+rVV10 modes and Allen–Feldman diffusivities of our DFT code, with the cells pooled. A participation ratio is 1 where all atoms share a mode's energy equally.", "known_error": "They weren't checked against measurements. In four cells of various glasses, VASP's wavenumbers agreed within about 5 cm⁻¹ (root mean square). So small a cell describes the lowest band poorly, and overstates a localised mode's participation ratio.", "columns": ["per cent of the modes", "their mean diffusivity in mm²/s", "per cent of the conductivity at 300 K", "their mean participation ratio at Γ", "per cent of the infrared intensity at Γ, by the Born charges of every cell"], "by_wavenumber_per_cm": {"0 to 100": [6.5, 0.661, 16.9, 0.2, 0.8], "100 to 200": [16.6, 0.428, 27.3, 0.3, 4.6], "200 to 300": [15.7, 0.348, 19.5, 0.41, 10.1], "300 to 400": [13.4, 0.289, 12.4, 0.37, 14.1], "400 to 500": [12.9, 0.277, 9.8, 0.34, 17.3], "500 to 600": [11.9, 0.25, 6.9, 0.31, 21.2], "600 to 700": [10.2, 0.224, 4.3, 0.25, 14.8], "700 to 800": [8.1, 0.168, 2.1, 0.17, 10.2], "800 to 900": [3.9, 0.137, 0.7, 0.09, 5.3], "900 to 1000": [0.8, 0.043, 0.0, 0.03, 1.3], "1000 to 1100": [0.1, 0.015, 0.0, 0.02, 0.3]}}, "dielectric_response": {"method": "Perturbation theory in r²SCAN+rVV10 by our DFT code, on a shifted 2×2×2 mesh, with the ions' part from the harmonic modes at Γ. One soft mode can dominate that part in a cell, so these are medians over every cell.", "known_error": "These weren't themselves checked against measurements. In 356 oxide cells both constants were a median 2% above those of a method in VASP, whose static constant erred by about 25% against measured oxides. That one was 1.6 to 1.8 times too high for five of nine films with much La or Zr, and only 0.4 to 0.6 of the four highest measured constants, those of Nb₂O₅, SrTa₂O₆, LaLuO₃ and a bismuth borate.", "electronic_dielectric_constant": 3.73, "static_dielectric_constant": 13.1, "mean_born_charges_e": {"Al": 2.92, "In": 3.28, "O": -2.01, "Sn": 3.97}}, "run_times": ["r²SCAN+rVV10 relaxation, perturbation theory with a field and Allen–Feldman sums in our DFT code, 6 runs (97 to 100 atoms): 442 to 521 s each on 16 vCPUs (AMD EPYC)."]}